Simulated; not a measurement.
{"formula": "Ca6TeSe5", "space_group": "C2/m", "property": "effective masses", "method": {"name": "r²SCAN+rVV10 without spin–orbit coupling or phonons, as the bare bands' conductivity masses, averaged over each edge's carriers at 300 K", "program": "The DFT code and BoltzTraP2 26.3.1", "known_error": "In our tests against HSE06 with spin–orbit coupling, r²SCAN's mean masses were 8% off for the electrons of 12 semiconductors and 13% off for the holes of nine, which were mostly too light."}, "notes": ["A carrier's mass is the harmonic mean over directions.", "The distance to the next band is the least at one k-point, among the states within 0.1 eV of the edge.", "Spin–orbit coupling on its heavy atoms can change the masses markedly.", "Coordinates of k are in the reciprocal axes of the conventional cell.", "The remaining notes are on the crystal's structure and ground state.", "The gap in r²SCAN+rVV10 is typically 20 to 30% too narrow, by our tests.", "With spin–orbit coupling a gap in r²SCAN+rVV10 is usually too narrow, so it needn't be nearer the real one than the gap without."], "values": {"electron_mass_mₑ": 0.4, "electron_masses_by_direction_mₑ": {"at 6° from [10−1]": 0.39, "across that direction": 0.4}, "electron_density_of_states_mass_mₑ": 1.0, "effective_density_of_conduction_states_at_300_K_per_cm3": 2.5e+19, "conduction_bottom_at": "zone-boundary point k = (0.5, 0.5, −0.5)", "distance_to_the_next_conduction_band_eV": 0.61, "hole_mass_mₑ": 0.73, "hole_masses_by_direction_mₑ": {"at 9° from [101]": 0.65, "along b": 0.77, "at 9° from [10−1]": 0.78}, "hole_density_of_states_mass_mₑ": 0.97, "effective_density_of_valence_states_at_300_K_per_cm3": 2.4e+19, "valence_top_at": "Γ", "distance_to_the_next_valence_band_eV": 0.0}, "structure": {"cell": {"a": 7.333, "b": 12.696, "c": 7.328, "beta": 109.5}, "sites": [["Ca", "4i", 0.2591, 0, 0.7443], ["Ca", "8j", 0.2427, 0.3277, 0.7452], ["Te", "2a", 0, 0, 0], ["Se", "2d", 0, 0.5, 0.5], ["Se", "4g", 0, 0.3334, 0], ["Se", "4h", 0, 0.1649, 0.5]], "relaxed_in": "r²SCAN+rVV10", "starting_structure": "a calculated one from the Alexandria database"}, "ground_state": {"method": "r²SCAN+rVV10", "program": "dft", "energy_above_hull_meV_per_atom": 16, "magnetic_order": "none"}, "run_times": {"this_property": ["r²SCAN+rVV10 single point with band energies, 6 runs (12 atoms, 36 k-points): from 12 s (bands at 63 k-points) to 32 s (bands at 284 k-points) on 16 vCPUs (AMD EPYC), summing to 2.0 min.", "BoltzTraP2, band interpolation and Boltzmann transport (12 atoms, 5 bands, 708 irreducible k-points): 35 s on 4 vCPUs (AMD EPYC).", "Together these used 34 vCPU-minutes."]}}